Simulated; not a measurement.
{"property": "energy of a planar fault in a random alloy", "host": "Ru", "host_structure": "hcp", "alloy": "none", "fault": "I2 stacking fault on (0 0 0 1)", "series": ["The I2 stacking fault on (0 0 0 1) in hcp Ru(1−x)Mo(x)", "The I2 stacking fault on (0 0 0 1) in hcp Ru(1−x)W(x)"], "definition": "The energy is the excess over the same cell before it slips, for each unit of area. This is a pure end of the alloys' series, in their cell and settings, which are less converged than those of a pure crystal's own record.", "method": "r²SCAN, with plane waves and PAW, in a leaning periodic cell of 72 atoms with no vacuum, and one fault in its 13 Å. Its volume and c/a and atoms were relaxed. After each slip the atoms and the cell's height relaxed again. The plane waves faded out smoothly about a cutoff of 450 eV, with Gaussian smearing of 0.2 eV, and energies are taken to zero width. It was relaxed on 3×3×2 k-points, and its energy is on 6×6×4. The DFT code's search for lower electronic states ran on each final structure, on the coarser mesh, and included magnetic ones. PBEsol and RPBE repeated it as single points on r²SCAN's structures, at 360 and 360 eV. The structures were scaled by 0.996 for PBEsol and 1.011 for RPBE, which brings the pure host to that functional's own volume. There is no spin–orbit coupling, and no vibration or temperature.", "known_errors": "The changes from the pure host missed their check against six measured alloys, of Cu, Ag, Ni and Ge. All fell, as measured, but five fell too far, and the median error was 91% (19 mJ/m²). In Cu that can take the energy below zero, where the measured ones stay positive. The one semiconductor was GeSi, whose measured change is within its own error. Real alloys needn't be random. Denser k-meshes moved three metallic alloys' energies by about 2 mJ/m² or less, which is up to a third of a small one. Six pure metals in this short cell were within 3 mJ/m² of their own records, which is 16% for Ag. Dilute cells from different seeds can be alike, and then understate the error. ", "fault_energy_mJ_per_m2": {"r2SCAN": 663, "PBEsol": 651, "RPBE": 582}, "agreement": "The methods agree on the sign. They span 81, or 13% of their mean size.", "at_the_fault_r2SCAN": {"on_the_coarser_mesh_mJ_per_m2": 646, "expansion_along_the_normal_ang": 0.07, "bonds_across_a_plane": {"Ru–Ru": {"count": 36.0, "mean_ang": 2.722}}}, "before_the_slip_r2SCAN": {"a_ang": 2.702, "c_ang": 4.269, "a_over_the_host's": 0.9993, "bonds_in_the_cell": {"Ru–Ru": {"count": 432.0, "mean_ang": 2.673}}, "mean_bader_charges_e": {"Ru": 0.0}, "cell_ang": [[8.107, -4.681, 0.0], [0.0, 9.361, 0.0], [0.0, 0.0, 12.807]], "atoms_ang": ["Ru 1.351 0.780 1.067", "Ru 2.702 3.120 1.067", "Ru 4.054 0.780 1.067", "Ru 5.405 3.120 1.067", "Ru 6.756 0.780 1.067", "Ru 0.000 7.801 1.067", "Ru 1.351 5.461 1.067", "Ru 2.702 -1.560 1.067", "Ru 4.054 5.461 1.067", "Ru 5.405 -1.560 1.067", "Ru 6.756 -3.901 1.067", "Ru 0.000 3.120 1.067", "Ru 2.702 1.560 3.202", "Ru 4.054 3.901 3.202", "Ru 5.405 1.560 3.202", "Ru 6.756 3.901 3.202", "Ru 0.000 6.241 3.202", "Ru 1.351 -0.780 3.202", "Ru 2.702 6.241 3.202", "Ru 4.054 -0.780 3.202", "Ru 5.405 -3.120 3.202", "Ru 6.756 -0.780 3.202", "Ru 0.000 1.560 3.202", "Ru 1.351 3.901 3.202", "Ru 1.351 0.780 5.336", "Ru 2.702 3.120 5.336", "Ru 4.054 0.780 5.336", "Ru 5.405 3.120 5.336", "Ru 6.756 0.780 5.336", "Ru 0.000 7.801 5.336", "Ru 1.351 5.461 5.336", "Ru 2.702 -1.560 5.336", "Ru 4.054 5.461 5.336", "Ru 5.405 -1.560 5.336", "Ru 6.756 -3.901 5.336", "Ru 0.000 3.120 5.336", "Ru 2.702 1.560 7.471", "Ru 4.054 3.901 7.471", "Ru 5.405 1.560 7.471", "Ru 6.756 3.901 7.471", "Ru 0.000 6.241 7.471", "Ru 1.351 -0.780 7.471", "Ru 2.702 6.241 7.471", "Ru 4.054 -0.780 7.471", "Ru 5.405 -3.120 7.471", "Ru 6.756 -0.780 7.471", "Ru 0.000 1.560 7.471", "Ru 1.351 3.901 7.471", "Ru 1.351 0.780 9.605", "Ru 2.702 3.120 9.605", "Ru 4.054 0.780 9.605", "Ru 5.405 3.120 9.605", "Ru 6.756 0.780 9.605", "Ru 0.000 7.801 9.605", "Ru 1.351 5.461 9.605", "Ru 2.702 -1.560 9.605", "Ru 4.054 5.461 9.605", "Ru 5.405 -1.560 9.605", "Ru 6.756 -3.901 9.605", "Ru 0.000 3.120 9.605", "Ru 2.702 1.560 11.740", "Ru 4.054 3.901 11.740", "Ru 5.405 1.560 11.740", "Ru 6.756 3.901 11.740", "Ru 0.000 6.241 11.740", "Ru 1.351 -0.780 11.740", "Ru 2.702 6.241 11.740", "Ru 4.054 -0.780 11.740", "Ru 5.405 -3.120 11.740", "Ru 6.756 -0.780 11.740", "Ru 0.000 1.560 11.740", "Ru 1.351 3.901 11.740"]}, "run_times": ["r²SCAN relaxation of the perfect crystal, in the DFT code (2 atoms): 19 s on 8 vCPUs (AMD EPYC).", "r²SCAN relaxation and single point of the perfect alloy, in the DFT code (72 atoms): 362 s on 16 vCPUs (AMD EPYC).", "r²SCAN relaxation and single point of the alloy, slipped on one plane, in the DFT code (72 atoms): 431 s on 16 vCPUs (AMD EPYC).", "PBEsol search for the perfect crystal's volume, in the DFT code (2 atoms): 7 s on 8 vCPUs (AMD EPYC).", "PBEsol single points on r²SCAN's structures, in the DFT code, 2 runs (72 atoms): 46 to 57 s each on 16 vCPUs (AMD EPYC).", "RPBE search for the perfect crystal's volume, in the DFT code (2 atoms): 9 s on 8 vCPUs (AMD EPYC).", "RPBE single points on r²SCAN's structures, in the DFT code, 2 runs (72 atoms): 53 to 82 s each on 16 vCPUs (AMD EPYC)."]}